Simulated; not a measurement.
{"formula": "In7Bi3", "space_group": "Cmmm", "property": "orbital make-up of the electronic states", "method": {"name": "r²SCAN+rVV10, with Löwdin's projections of the states", "program": "our DFT code", "known_error": "In our tests on 61 crystals, our DFT code and VASP agreed within 0.05 eV on a centre and 1 point on a share nine times in ten, but another choice of orbitals often changes a share by 10 to 60% of itself, and typically moves a centre by 0.1 eV, or by 0.3 for an early metal's d and 0.7 for a metal's p."}, "notes": ["Our DFT code projects the states on free atoms' orbitals, made orthogonal by Löwdin's method, and our own script averages over energy, so counts and shares are approximate.", "A shell's centre is the mean energy of the middle 80% of its filled states, over all its element's atoms, and its marks are the means around their 10% and 90% points. Its count includes its share of the bonds, so a formally empty shell has one too.", "Energies are from the Fermi level, and states are counted down to −17 eV. A shell may have gaps between its marks, so its centre is a mean and needn't be a level. Weight in a distant band can pull a mark far out, and the centre too.", "Densities of states are of both spins, and are converged to about 5%, except beside narrow peaks and in dips. Those at the Fermi level are averaged over about 0.1 eV, so beside a steep edge they take in its tail.", "The rest of the states lies in shells that aren't named, such as most elements' outer s, or in no orbital, as between the atoms.", "These states are calculated without spin–orbit coupling, which would split Bi 6p and In 5p."], "structure": {"cell": {"a": 4.835, "b": 17.602, "c": 6.633}, "sites": [["In", "2a", 0, 0, 0], ["In", "4j", 0, 0.1941, 0.5], ["In", "8n", 0, 0.4037, 0.2525], ["Bi", "2d", 0, 0, 0.5], ["Bi", "4i", 0, 0.1892, 0]], "relaxed_in": "r²SCAN+rVV10", "starting_structure": "a calculated one from the Alexandria database"}, "values": {"filled_shells": {"In 5s": {"electrons_per_atom": 1.4, "centre_eV": -4.48, "lower_mark_eV": -7.6, "upper_mark_eV": -1.0}, "In 5p": {"electrons_per_atom": 1.6, "centre_eV": null, "lower_mark_eV": null, "upper_mark_eV": -0.6}, "Bi 6s": {"electrons_per_atom": 1.8, "centre_eV": -10.65, "lower_mark_eV": -12.3, "upper_mark_eV": -4.5}, "Bi 6p": {"electrons_per_atom": 3.0, "centre_eV": -2.84, "lower_mark_eV": -6.6, "upper_mark_eV": -0.6}}, "states_at_the_fermi_level_per_eV_per_atom": 0.46, "mean_states_per_eV_per_atom_in_ranges_from_the_fermi_level": {"−1.5 to 0 eV": 0.48, "−0.3 to 0 eV": 0.48, "0 to 0.3 eV": 0.49, "0 to 1.5 eV": 0.48}, "shares_at_the_fermi_level_percent": {"In 5p": 40, "Bi 6p": 33, "In 5s": 22, "Bi 6s": 3, "the rest": 3}, "states_at_the_fermi_level_per_eV_per_atom_of_its_element": {"In 5s": 0.14, "In 5p": 0.26, "Bi 6s": 0.048, "Bi 6p": 0.51}}, "ground_state": {"method": "r²SCAN+rVV10", "program": "our DFT code", "energy_above_hull_meV_per_atom": 64, "magnetic_order": "none"}, "notes_on_the_results": {"notes": ["Part of In 5p lies far down, among the s bands, which pull its lower mark down to −9.8 eV, and can pull its centre too, which comes out at −3.68 eV, so neither is given as a value.", "Within 1.5 eV of the Fermi level the density of states, per eV and atom and averaged over about 0.1 eV, is highest (0.53) at +1.35 eV. Within 1.5 eV of the Fermi level it is lowest (0.41) at +0.70 eV.", "The remaining notes are on the crystal's structure and ground state.", "The crystal's relaxation began in space group C2/m with 10 atoms in the primitive cell, and ended within 0.03 Å of the higher symmetry of space group Cmmm."]}, "run_times": {"this_property": ["Our DFT code, r²SCAN+rVV10 single point with density of states (10 atoms, 384 k-points, 1,960-point k-mesh for the density of states): 75 s on 16 vCPUs (AMD EPYC)."]}}